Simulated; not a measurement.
{"formula": "CsZnPuCl6", "space_group": "P312", "property": "relaxed structure and formation energy", "method": {"name": "r²SCAN+U (U = 1 eV on Pu)", "program": "dft", "known_error": "On 18 oxides and halides of Np and Pu in our tests, each left out of the fit of its elements' energies, it missed measured formation enthalpies by 0.04 eV per atom on average, but, partly against estimated enthalpies, it put some halides 0.05 to 0.27 too low."}, "notes": ["A learned potential took the relaxation's first steps, and DFT finished it. No distortion of lower symmetry was looked for, except any that an order of spins or orbitals brings, so the crystal may be unstable against one.", "The values with spin–orbit coupling rest on a further run, with no atom moved and the spins started along c. All the others leave it out.", "The hull is built from a list of measured and predicted phases of these elements, in the same method. Most of those were relaxed by a learned potential and then loosely by DFT, which in a few left the potential's cell as it was.", "The energies of the metals with a U, and of O₂, F₂ and Cl₂, each have a shift that is fitted to measured formation enthalpies.", "The density takes Pu's mass number as 244.", "The formation energy is relative to bcc Cs, hcp Zn, Pu's fitted energy and Cl₂'s fitted energy.", "Our list of phases has no other structure of this formula, so none was compared.", "The moments on plutonium are the spins alone, without the orbital moment, which opposes the spin and is usually as large or larger. The real moments on plutonium, and their order, may be quite different, or they may vanish. With five 5f electrons plutonium's real moment is about 1 μB at most, and with six it is zero, so a larger spin here doesn't mean a larger real moment.", "Plutonium has no stable isotope, so this crystal is radioactive.", "The formation energy isn't corrected for spin–orbit coupling.", "In our tests on NpO₂ and PuO₂, the gap in r²SCAN+U was 0.9 to 1.4 eV too narrow (against the measured gaps in McCleskey et al., J. Appl. Phys. 113, 013515, 2013).", "With spin–orbit coupling a gap in r²SCAN+U is usually too narrow, so it needn't be nearer the real one than the gap without.", "r²SCAN+U can choose the wrong magnetic order, or give one to a crystal that really has none."], "caution": "Some of these results are doubtful; see the notes after them.", "structure": {"cell": {"a": 6.819, "c": 7.749}, "sites": [["Cs", "1a", 0, 0, 0], ["Zn", "1d", "1/3", "2/3", 0.5], ["Pu", "1f", "2/3", "1/3", 0.5], ["Cl", "6l", 0.0285, 0.3835, 0.3118]], "relaxed_in": "r²SCAN+U (U = 1 eV on Pu)", "before_relaxation": {"source": "a calculated one from the Alexandria database", "space_group": "P312", "cell": {"a": 6.918, "c": 7.666}, "sites": [["Cs", "1a", 0, 0, 0], ["Zn", "1d", "1/3", "2/3", 0.5], ["Pu", "1f", "2/3", "1/3", 0.5], ["Cl", "6l", 0.0242, 0.3892, 0.3088]]}}, "values": {"formation_energy_eV_per_atom": -2.036, "energy_above_hull_meV_per_atom": 55, "band_gap_eV": 2.0, "gap_is_direct": true, "least_direct_gap_eV": 2.0, "density_g_per_cm3": 3.49, "volume_Å3_per_atom": 34.67, "magnetic_order": "ferromagnetic", "kind_of_order_is_decided_in_this_method": false, "net_moment_μB_per_formula_unit": 5.0, "band_gap_with_spin_orbit_eV": 1.86, "dimensions_of_bonding": 3, "is_polar": false, "nearest_neighbours_Å": {"Zn–Cl": 2.48, "Pu–Cl": 2.74, "Cs–Cl": 3.49}, "neighbours": {"Cs": "6 Cl at 3.49 Å [CsCl₆ octahedron, angles 77 to 106°]", "Zn": "6 Cl at 2.48 Å [ZnCl₆ octahedron, angles 87 to 95°]", "Pu": "6 Cl at 2.74 Å [PuCl₆ octahedron, angles 77 to 95°]", "Cl": "1 Zn at 2.48 Å, 1 Pu at 2.74 Å and 1 Cs at 3.49 Å"}, "shortest_distances_of_other_pairs_Å": {"Zn–Pu": 3.94}, "lowest_mixture_of_other_formulas": [{"formula": "CsZnCl3", "space_group": "Pnma", "share_of_atoms": 0.556, "formation_energy_eV_per_atom": -1.795, "structure_is_from": "our own calculations"}, {"formula": "PuCl3", "space_group": "P6_3/m", "share_of_atoms": 0.444, "formation_energy_eV_per_atom": -2.461, "structure_is_from": "the Materials Project"}], "energy_above_that_mixture_meV_per_atom": 55}, "notes_on_the_results": {"notes": ["The lowest orders that were compared lie within 1 meV per magnetic atom of each other, so in this method the crystal would order only below about 10 K, if at all, unless other pairs of spins couple more strongly.", "Through its 6 Cl, Zn shares edges with 3 Pu. Through its 6 Cl, Pu shares edges with 3 Zn. That count leaves out Cs.", "The magnetic order is undecided, since the lowest states are too close to rank with confidence.", "An order of the f orbitals strains the crystal by up to 0.2% and shifts atoms by up to 0.02 Å, which is averaged out in the structure that is given.", "Occupations of the f shells' natural orbitals, out of 1 for each spin, with U = 1 eV on Pu: Pu, majority 1.00, 0.99 × 4, 0.07, 0.06 and minority 0.05, 0.04, 0.03, 0.02, 0.01 × 2, 0.00. These 5f orbitals are found without spin–orbit coupling, which would mix them, so the real states are combinations of them.", "The electrons with a U may settle in several states, and this is the lowest that a search found in this cell. The orbitals with a U have less symmetry than the starting structure, and the atoms were free to follow.", "The band gap is direct, at M. Both edges of the gap belong to the majority spin. The valence bands are as high at L, to within 0.01 eV."]}, "run_times": {"relaxation_and_ground_state": ["The learned potential PET-OMat, first guess at the structure, which DFT may not use (9 atoms): 10 s on 4 vCPUs (AMD EPYC).", "r²SCAN+U single point, 20 runs (spin-polarised): from 36 s (9 atoms, 3×3×3 k-mesh, light settings) to 11 min (9 atoms, 48 k-points) on 4 vCPUs (Intel Xeon), summing to 43 min.", "r²SCAN+U search for the lowest filling of the orbitals, 3 runs (9 atoms, 12 k-points, spin-polarised, light settings): 38 s to 3.7 min each on 4 vCPUs (Intel Xeon), summing to 5.7 min.", "r²SCAN+U relaxation, 6 runs (spin-polarised): from 57 s (9 atoms, 180 k-points, 2 steps) to 5.4 min (18 atoms, 90 k-points, 2 steps) on 16 vCPUs, summing to 15 min.", "r²SCAN+U single point with band energies, 2 runs (9 atoms, 180 k-points, spin-polarised): 37 s (bands at 78 k-points) and 57 s (bands at 13 k-points) on 16 vCPUs.", "r²SCAN+U single point with band energies (9 atoms, 3×3×3 k-mesh, bands at 16 k-points, spin-polarised): 82 s on 4 vCPUs (Intel Xeon).", "r²SCAN+U+SOC single point with band energies, 2 runs (9 atoms, 3×3×3 k-mesh): 3.9 min (bands at 16 k-points) and 17 min (with a search for the band edges over many further k-points) on 16 vCPUs (Intel Xeon).", "Together these used 14 vCPU-hours."]}}